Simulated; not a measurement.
{"property": "core-level binding energies and their shifts (XPS)", "surface": "bare C54-TiSi₂(001)", "species": "W(CO)6 (hexacarbonyltungsten), adsorbed whole. 2 of its C are each bonded to 2 Si and 1 Ti of the surface; 2 of its O are each bonded to 1 Si and 1 Ti of the surface; 1 of its O is bonded to 1 Ti of the surface; 1 of its C is bonded to 1 Ti of the surface.", "structure_from": "r²SCAN+rVV10 in our DFT code relaxed it, after a search with a learned potential. It's the lowest structure found in which the adsorbate stays whole, but the search also met a lower product of a reaction. In that functional it lies at -3.35 eV from the clean slab and the free adsorbate.", "series": ["Core levels after adsorption of the metal carbonyls on bare C54-TiSi₂(001), changing the metal", "Core levels after adsorption of compounds of W on bare C54-TiSi₂(001), changing the ligands", "Core levels after adsorption of W(CO)6 on bare silicides and aluminides, changing the compound"], "slab": "The slab was cut from the bulk crystal, with 4 atomic layers. The lowest 2 are held at the bulk's places. Here its cell has 32 Ti, 64 Si, W, 6 C and 6 O in all, on 1.57 nm², which makes 0.64 of the added species per nm². This four-layer slab takes a slight (2×1) distortion, which is calculated and not a measured one. The clean face is metastable, as a rearranged form of a slab of 96 atoms lies about 1.1 eV lower in r²SCAN+rVV10.", "definition": "A binding energy is the energy that takes one electron out of that atom's core shell, with the other electrons relaxed and the nuclei held, as in the main line of an X-ray photoelectron spectrum (XPS). It counts from the Fermi level. For a shift from a gas, the clean face's work function is added. A shift is this line less the other, so that a positive one is a higher binding energy. Its initial-state part is the change in the depth of the shell's Kohn–Sham level without a hole, and its final-state part is the rest, which is negative where the hole is better screened. Satellites, multiplets and vibrations are left out.", "method": "Plane-wave PAW DFT in VASP 6.6.1, in r²SCAN, RPBE and PBEsol, all on that one structure, with a cutoff of 450 eV, real-space projectors, Gaussian smearing of 0.15 eV, a Γ-centred 3×3 mesh, and the Coulomb kernel cut off across the vacuum. The PAW files are Ti_sv, Si_GW, W_sv_GW, C and O. Each energy is the difference of two self-consistent total energies, with and without the hole (ΔSCF). The hole is spherical and has no spin, and the rest of the core is frozen. The runs have no spin. The electron goes to the Fermi level. Our own classical correction, for a charge and its mirror image with the calculated dipole, takes out the repulsion of the hole's periodic images. Charges are Bader's, from critic2, and count the hole's own. They're only a rough guide to a shift, since a hole makes its atom's basin swell, and the border between two atoms of one element moves easily. So a species' gain of Bader electrons overstates what the hole draws from the slab, most of all where its atom is bonded to the surface. A bond here is a distance within about 0.4 Å of the sum of two covalent radii.", "scale": "The calculation gives only differences, so each functional is made to match one measured line of each element, which no shift depends on: W 4f7/2 at 31.4 eV from the Fermi level in tungsten (as given by the X-Ray Data Booklet); O 1s at 539.9 eV in H2O gas (as given by Ozaki et al., 2016); C 1s at 290.84 eV in CH4 gas (as given by Wang and Chong, 2025); Ti 2p3/2 at 453.8 eV from the Fermi level in titanium (as given by the X-Ray Data Booklet); Si 2p3/2 at 107.1 eV in SiH4 gas (our estimate from the 107.3 eV that Ozaki et al., 2016 give for Si 2p, which we take for the doublet's centre).", "known_errors": "Our lab check was on faces of metals, clean and with atoms or small molecules. r²SCAN missed 19 measured shifts of the substrate's own top atoms by 0.07 eV on average, or 20% of their mean size (RPBE by 0.06 eV and PBEsol by 0.06 eV), and by 0.1 at most, and had the right sign in 15 of the 15 of 0.2 eV or more. It missed 34 binding energies by 0.20 eV on average, or 0.05% (RPBE by 0.26 eV and PBEsol by 0.27 eV), and by 0.7 at most. In a change of those from one species or surface to another it missed by 0.29 eV, or 23% of the changes' mean size. That met our own marks. It had no case like this one, with such a species on this sort of substrate, so these values' errors may be larger. A transition metal's own line in a compound is less sure: r²SCAN missed 6 measured shifts of Ti, Cr, Fe and Co between gases by 0.45 eV on average, or 18% (HSE06 by 0.30 eV). The scale of W and Ti is set in a metallic crystal, and carries over to other materials less well. On such scales r²SCAN's binding energies of gases were off from measurements by -0.1 to +0.1 eV for Sn, -1.2 to -0.3 eV for Ti, -1.1 to -0.3 eV for Cr, +0.3 to +0.4 eV for Fe and +0.2 to +0.9 eV for Co (at most 0.3%), and no other element was tested. A distance between such a line and another element's has that error too, and shifts between like compounds should be surer. On the molecules by which we chose the PAW files, r²SCAN's shifts differed on average from those of all-electron PySCF, whose whole core relaxes, by 0.07 eV for W (1%; 4 molecules; 0.03 eV in the final-state part alone), 0.03 eV for O (2%; 8 molecules; 0.05 eV in the final-state part alone), 0.05 eV for C (1%; 10 molecules; 0.03 eV in the final-state part alone), 0.09 eV for Ti (3%; 3 molecules; 0.10 eV in the final-state part alone) and 0.18 eV for Si (7%; 6 molecules; 0.11 eV in the final-state part alone). In tests on Al, Cu or Ru, a line moved by 0.02 eV on average and 0.07 at most with the holes twice as far apart, at the same coverage (6 holes, in PBEsol); by 0.01 eV on average and 0.02 at most with a finer k-mesh (6 holes, in PBEsol); by 0.04 eV on average and 0.14 at most with a cutoff of 600 eV and exact projectors (6 holes, in r²SCAN). At the top of a tall species the holes' distance moved one by 0.11 eV. No thicker slab of a metal was tested. No shift of a surface species from a free molecule was checked against measurements, and such a one also has the error of the face's vacuum level. The lines are for this coverage, and include the field of the species in the other cells. In three PBEsol tests outside metals, a quarter of the coverage moved a line by 0.14 to 0.37 eV, or 14 to 27% of the species' change to the vacuum level. A line also depends on its structure: bonds 0.02 Å shorter moved one molecule's Hf 4f by 0.22 eV.", "not_calculated": "The lines of 1 further sort of atom in or beside the species.", "substrate": {"about": "Its own lines are of a hole in a supercell of 108 atoms of the bulk crystal, at the slab's calculated lattice. The scales' crystals have lattices of their own, so even a pure metal's line can differ a little from the one that sets its scale.", "binding_energy_eV": {"Ti 2p3/2": {"r²SCAN": 453.35, "RPBE": 453.39, "PBEsol": 453.36}, "Si 2p3/2": {"r²SCAN": 98.97, "RPBE": 99.08, "PBEsol": 99.16}}, "clean_face's_work_function_eV": {"r²SCAN": 3.76, "RPBE": 3.66, "PBEsol": 3.84}, "work_function_with_the_species_in_r²SCAN_eV": 4.5}, "lines": [{"line": "W 4f7/2", "atom": "W1", "which_is": "W in W(CO)6, bonded to 6 C", "atoms_like_it_with_itself": 1, "bond_lengths_ang": {"C": [2.0, 2.01, 2.02, 2.06, 2.22, 2.25]}, "height_over_the_clean_face's_outermost_heavy_atom_ang": 2.4, "binding_energy_eV": {"r²SCAN": 31.29, "RPBE": 31.29, "PBEsol": 31.27}, "in_r²SCAN": {"bader_charge_without_and_with_the_hole_e": [1.57, 1.24], "species'_gain_of_bader_electrons_with_the_hole": 0.82, "correction_for_the_hole's_images_already_included_eV": -0.01}}, {"line": "O 1s", "atom": "O2", "which_is": "O in W(CO)6, bonded to C, and to Si and Ti of the surface", "atoms_like_it_with_itself": 2, "bond_lengths_ang": {"C": [1.49], "surface Si": [1.76], "surface Ti": [2.15]}, "height_over_the_clean_face's_outermost_heavy_atom_ang": 1.3, "binding_energy_eV": {"r²SCAN": 531.69, "RPBE": 531.63, "PBEsol": 531.82}, "in_r²SCAN": {"bader_charge_without_and_with_the_hole_e": [-1.3, -0.83], "species'_gain_of_bader_electrons_with_the_hole": 0.66, "range_of_the_like_atoms'_initial-state_shifts_from_this_one_eV": [0.0, 0.07], "correction_for_the_hole's_images_already_included_eV": 0.0}}, {"line": "C 1s", "atom": "C3", "which_is": "C in W(CO)6, bonded to O and W, and to 2 Si and Ti of the surface", "atoms_like_it_with_itself": 2, "bond_lengths_ang": {"O": [1.48], "W": [2.22], "surface Si": [1.91, 2.11], "surface Ti": [2.12]}, "height_over_the_clean_face's_outermost_heavy_atom_ang": 1.0, "binding_energy_eV": {"r²SCAN": 284.2, "RPBE": 284.25, "PBEsol": 284.47}, "in_r²SCAN": {"bader_charge_without_and_with_the_hole_e": [-1.08, -1.26], "species'_gain_of_bader_electrons_with_the_hole": 0.84, "correction_for_the_hole's_images_already_included_eV": 0.0}}, {"line": "O 1s", "atom": "O4", "which_is": "O in W(CO)6, bonded to C, and to Ti of the surface", "atoms_like_it_with_itself": 1, "bond_lengths_ang": {"C": [1.21], "surface Ti": [2.16]}, "height_over_the_clean_face's_outermost_heavy_atom_ang": 2.2, "binding_energy_eV": {"r²SCAN": 532.33, "RPBE": 532.25, "PBEsol": 532.39}, "in_r²SCAN": {"bader_charge_without_and_with_the_hole_e": [-1.23, -0.78], "species'_gain_of_bader_electrons_with_the_hole": 0.76, "correction_for_the_hole's_images_already_included_eV": -0.01}}, {"line": "C 1s", "atom": "C5", "which_is": "C in W(CO)6, bonded to O and W, and to Ti of the surface", "atoms_like_it_with_itself": 1, "bond_lengths_ang": {"O": [1.21], "W": [2.0], "surface Ti": [2.38]}, "height_over_the_clean_face's_outermost_heavy_atom_ang": 2.1, "binding_energy_eV": {"r²SCAN": 285.52, "RPBE": 285.41, "PBEsol": 285.64}, "in_r²SCAN": {"bader_charge_without_and_with_the_hole_e": [0.46, -0.19], "species'_gain_of_bader_electrons_with_the_hole": 0.93, "correction_for_the_hole's_images_already_included_eV": 0.0}}, {"line": "O 1s", "atom": "O6", "which_is": "O in W(CO)6, bonded to C", "atoms_like_it_with_itself": 2, "bond_lengths_ang": {"C": [1.15]}, "height_over_the_clean_face's_outermost_heavy_atom_ang": 4.3, "doubt": "The hole draws much of an electron from the slab, although it lies over 4 Å above the surface. That state may be weak in a spectrum, whose main line would then lie higher.", "binding_energy_eV": {"r²SCAN": 532.62, "RPBE": 532.54, "PBEsol": 532.64}, "in_r²SCAN": {"bader_charge_without_and_with_the_hole_e": [-1.15, -0.73], "species'_gain_of_bader_electrons_with_the_hole": 0.77, "correction_for_the_hole's_images_already_included_eV": -0.02}}, {"line": "O 1s", "atom": "O7", "which_is": "O in W(CO)6, bonded to C", "atoms_like_it_with_itself": 1, "bond_lengths_ang": {"C": [1.14]}, "height_over_the_clean_face's_outermost_heavy_atom_ang": 4.0, "doubt": "The hole draws much of an electron from the slab, although it lies over 4 Å above the surface. That state may be weak in a spectrum, whose main line would then lie higher.", "binding_energy_eV": {"r²SCAN": 532.79, "RPBE": 532.71, "PBEsol": 532.8}, "in_r²SCAN": {"bader_charge_without_and_with_the_hole_e": [-1.14, -0.74], "species'_gain_of_bader_electrons_with_the_hole": 0.86, "correction_for_the_hole's_images_already_included_eV": -0.01}}, {"line": "C 1s", "atom": "C8", "which_is": "C in W(CO)6, bonded to O and W", "atoms_like_it_with_itself": 3, "bond_lengths_ang": {"O": [1.15], "W": [2.02]}, "height_over_the_clean_face's_outermost_heavy_atom_ang": 3.7, "binding_energy_eV": {"r²SCAN": 286.04, "RPBE": 285.85, "PBEsol": 286.08}, "in_r²SCAN": {"bader_charge_without_and_with_the_hole_e": [0.85, 0.21], "species'_gain_of_bader_electrons_with_the_hole": 0.87, "range_of_the_like_atoms'_initial-state_shifts_from_this_one_eV": [-0.03, 0.31], "correction_for_the_hole's_images_already_included_eV": 0.0}}, {"line": "Ti 2p3/2", "atom": "Ti9", "which_is": "surface Ti bonded to 5 Si, and to 2 C of the species", "atoms_like_it_with_itself": 1, "bond_lengths_ang": {"Si": [2.59, 2.6, 2.69, 2.73, 3.09], "species C": [2.12, 2.13]}, "height_over_the_clean_face's_outermost_heavy_atom_ang": 0.0, "binding_energy_eV": {"r²SCAN": 454.05, "RPBE": 454.03, "PBEsol": 454.0}, "shifts": [{"from": "the substrate's own line", "eV": {"r²SCAN": 0.7, "RPBE": 0.64, "PBEsol": 0.64}, "initial-state_part_in_r²SCAN_eV": 0.84, "final-state_part_in_r²SCAN_eV": -0.14}], "in_r²SCAN": {"bader_charge_without_and_with_the_hole_e": [1.39, 0.99], "correction_for_the_hole's_images_already_included_eV": 0.0}}, {"line": "Si 2p3/2", "atom": "Si10", "which_is": "surface Si bonded to 2 Si and 3 Ti, and to O and C of the species", "atoms_like_it_with_itself": 2, "bond_lengths_ang": {"Si": [2.46, 2.55], "Ti": [2.61, 2.65, 2.69], "species O": [1.76], "species C": [2.08]}, "height_over_the_clean_face's_outermost_heavy_atom_ang": 0.0, "binding_energy_eV": {"r²SCAN": 100.2, "RPBE": 100.22, "PBEsol": 100.29}, "shifts": [{"from": "the substrate's own line", "eV": {"r²SCAN": 1.23, "RPBE": 1.14, "PBEsol": 1.13}, "initial-state_part_in_r²SCAN_eV": 1.07, "final-state_part_in_r²SCAN_eV": 0.16}], "in_r²SCAN": {"bader_charge_without_and_with_the_hole_e": [0.47, -0.11], "range_of_the_like_atoms'_initial-state_shifts_from_this_one_eV": [0.0, 0.08], "correction_for_the_hole's_images_already_included_eV": 0.0}}, {"line": "Ti 2p3/2", "atom": "Ti11", "which_is": "surface Ti bonded to 8 Si, and to O and C of the species", "atoms_like_it_with_itself": 1, "bond_lengths_ang": {"Si": "2.61 to 2.92", "species O": [2.16], "species C": [2.38]}, "height_over_the_clean_face's_outermost_heavy_atom_ang": 0.0, "binding_energy_eV": {"r²SCAN": 453.93, "RPBE": 453.92, "PBEsol": 453.89}, "shifts": [{"from": "the substrate's own line", "eV": {"r²SCAN": 0.58, "RPBE": 0.53, "PBEsol": 0.53}, "initial-state_part_in_r²SCAN_eV": 0.91, "final-state_part_in_r²SCAN_eV": -0.33}], "in_r²SCAN": {"bader_charge_without_and_with_the_hole_e": [1.31, 0.91], "correction_for_the_hole's_images_already_included_eV": 0.0}}, {"line": "Ti 2p3/2", "atom": "Ti12", "which_is": "surface Ti bonded to 7 Si, and to O of the species", "atoms_like_it_with_itself": 2, "bond_lengths_ang": {"Si": "2.54 to 2.89", "species O": [2.15]}, "height_over_the_clean_face's_outermost_heavy_atom_ang": 0.0, "binding_energy_eV": {"r²SCAN": 454.02, "RPBE": 454.01, "PBEsol": 453.98}, "shifts": [{"from": "the substrate's own line", "eV": {"r²SCAN": 0.66, "RPBE": 0.62, "PBEsol": 0.62}, "initial-state_part_in_r²SCAN_eV": 1.02, "final-state_part_in_r²SCAN_eV": -0.36}], "in_r²SCAN": {"bader_charge_without_and_with_the_hole_e": [1.33, 0.93], "range_of_the_like_atoms'_initial-state_shifts_from_this_one_eV": [0.0, 0.07], "correction_for_the_hole's_images_already_included_eV": 0.0}}], "agreement_of_the_functionals": {"shifts_whose_sign_they_agree_on": 4, "shifts_whose_sign_they_disagree_on": 0, "their_mean_span": "0.06 eV, or 8% of the shifts' mean size"}, "clean_face's_top_atoms'_binding_energies_in_r²SCAN_eV": ["Si bonded to 2 Si and 4 Ti, 0.1 Å deep: 99.04", "Ti bonded to 8 Si, 0.1 Å deep: 453.74", "Ti bonded to 10 Si, 2.2 Å deep: 453.35", "Ti bonded to 10 Si, 2.1 Å deep: 453.68", "Si bonded to 2 Si and 5 Ti, 2.2 Å deep: 99.11"], "structure": {"about": "In Å, with z along the outward normal. The atoms with lines are numbered, and the rest of the species and the slab's nearest atoms follow.", "cell_ang": [[12.547, 0.0, 0.0], [-1.763, 12.492, 0.0], [0.0, 0.0, 21.0]], "atoms": ["W1 0.00 0.00 0.00", "O2 0.09 -3.18 -1.20", "C3 -1.11 1.29 -1.42", "O4 3.04 0.93 -0.26", "C5 1.89 0.58 -0.31", "O6 -0.14 2.59 1.81", "O7 -2.66 -0.81 1.58", "C8 0.85 -1.37 1.21", "Ti9 -1.49 -0.52 -2.47", "Si10 -1.16 -3.18 -2.44", "Ti11 2.92 0.98 -2.42", "Ti12 1.73 -3.72 -2.46", "C -0.07 1.62 1.18", "C -1.75 -0.54 0.95", "O 1.32 -2.19 1.86", "O -1.86 2.55 -1.20", "C -0.07 -1.72 -1.45", "Si -2.86 1.85 -2.47", "Si 1.30 -1.07 -2.60", "Si 0.34 1.59 -2.62", "Ti -0.90 3.99 -2.49", "Si -3.60 -2.88 -2.46", "Si 1.38 -2.43 -4.63", "Si -1.21 -1.91 -4.65", "Si -2.18 0.69 -4.66", "Si 2.31 -5.01 -4.64", "Ti -0.41 -4.51 -4.56", "Si 3.31 -0.41 -4.60", "Si 2.33 2.27 -4.63", "Si 2.59 -6.20 -2.52", "Ti -2.67 -5.35 -2.54", "Si 1.97 3.49 -2.50", "Si 5.51 0.18 -2.57", "Si 3.71 -1.83 -2.39", "Si 4.50 -4.19 -2.47", "Si 4.50 3.32 -2.55", "Si 0.03 -6.05 -2.55", "Si -3.12 -3.99 -4.64", "Ti 0.56 0.17 -4.65", "Si -4.54 -0.02 -2.47", "Ti 5.03 1.75 -4.57"]}, "run_times": ["the ground state of a slab in VASP, in PBEsol and then RPBE and then r²SCAN (109 atoms): 2,722 s on 16 vCPUs (AMD EPYC).", "a core hole of a slab in VASP, in PBEsol and then RPBE and then r²SCAN, 12 runs (109 atoms): 2,395 to 5,642 s each on 16 vCPUs (AMD EPYC, Intel Xeon)."]}